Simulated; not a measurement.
{"formula": "C2H10N2O8P2Zn2", "space_group": "C2/c", "property": "Bader charges", "method": {"name": "r²SCAN+rVV10, with Bader's analysis of the density", "program": "our DFT code", "known_error": "In our tests on over 100 crystals, our DFT code's and VASP's mean charges of an element differed by 0.01 e in the median, and by about 0.3 e at most, in perchlorates, where our DFT code's match a calculation with all the electrons."}, "notes": ["Sites are numbered by element in the order of the structure's list, and are given only where an element's atoms differ by 0.05 e or more.", "A Bader charge is not an oxidation state: in a salt it's usually smaller, and in an alloy it also counts how the atoms share the space.", "Our own script averages the atoms' charges, and gives any maximum of the density on a bond between two like atoms of a non-metal or metalloid to those atoms.", "The remaining notes are on the crystal's structure and ground state.", "The gap in r²SCAN+rVV10 is typically 20 to 30% too narrow, by our tests."], "values": {"mean_charges_e": {"N": -1.17, "H": 0.34, "Zn": 1.39, "C": 0.28, "P": 3.87, "O": -1.52}, "charges_of_unlike_sites_e": {"H1": 0.52, "H2": 0.49, "H3": 0.13, "H4": 0.08, "H5": 0.5}, "mean_basin_volumes_Å3": {"N": 12.6, "H": 3.6, "Zn": 10.7, "C": 8.0, "P": 2.8, "O": 16.1}}, "structure": {"cell": {"a": 14.634, "b": 8.638, "c": 9.962, "beta": 131.78}, "sites": [["N", "8f", 0.1203, 0.208, 0.2845], ["H", "8f", 0.0735, 0.2213, 0.1474], ["H", "8f", 0.1171, 0.3127, 0.33], ["H", "8f", 0.0983, 0.0284, 0.7964], ["H", "8f", 0.1092, 0.0836, 0.455], ["H", "8f", 0.2108, 0.1843, 0.3479], ["Zn", "8f", 0.1421, 0.3965, -0.0011], ["C", "8f", 0.0689, 0.0786, 0.3154], ["P", "8f", 0.1223, 0.3219, 0.6837], ["O", "8f", 0.0121, 0.2637, 0.9369], ["O", "8f", 0.1449, 0.4476, 0.8121], ["O", "8f", 0.142, 0.3884, 0.5601], ["O", "8f", 0.207, 0.1826, 0.7824]], "relaxed_in": "r²SCAN+rVV10", "starting_structure": "a measured one from the Crystallography Open Database"}, "ground_state": {"method": "r²SCAN+rVV10", "program": "our DFT code", "energy_above_hull_meV_per_atom": 47, "magnetic_order": "none"}, "run_times": {"this_property": ["Our DFT code, r²SCAN+rVV10 single point with Bader charges (52 atoms, 96 k-points): 36 s on 16 vCPUs (AMD EPYC)."]}}